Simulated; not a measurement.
{"title": "C₂H₅* + H* → C₂H₆(g), at a threefold atom at the trench's edge and the dimer atom that it bears (In–C₂H₅ and As–H) on InAs(001)-β2(2×4)", "sort": "recombinative desorption", "process": "epitaxy on InAs from the vapour, or its doping, pretreatment or contamination", "equation": "C₂H₅* + H* → C₂H₆(g)", "surface": "InAs(001)-β2(2×4): two As dimers on top and one in a trench. It is clean but for the reacting site. The site is a threefold atom at the trench's edge and the dimer atom that it bears (In and As), of which the first bears C₂H₅ and the second H. In the equation, * marks a group on the surface.", "series": [{"series": "recombinative desorption, as the crystal changes (reaction: C₂H₅* + H* → C₂H₆(g); face: (001)-β2(2×4); cover of the other sites: none; site: a threefold atom at the trench's edge and the dimer atom that it bears)", "what_changes": "the crystal", "here": "InAs, at a threefold atom at the trench's edge and the dimer atom that it bears (In–C₂H₅ and As–H)"}, {"series": "recombinative desorption, as the reaction changes (crystal: InAs; face: (001)-β2(2×4); cover of the other sites: none; site: a threefold atom at the trench's edge and the dimer atom that it bears)", "what_changes": "the reaction", "here": "C₂H₅* + H* → C₂H₆(g), at a threefold atom at the trench's edge and the dimer atom that it bears (In–C₂H₅ and As–H)"}], "method": {"slab": "The slab has 7 atomic layers, and was built at the bulk's r²SCAN+rVV10 lattice constants. Its lowest two layers are held, as is the underside's ending of H on three dangling bonds in four. The top's reconstruction and cover were chosen, and weren't tested against others. For this record DFT relaxed all but the 56 held atoms of the slab's 132 (In₄₄As₅₆C₂H₃₀), in a periodic cell of 17.20 by 17.20 Å at 90° (2.96 nm²) that is 27.5 Å high.", "dft": "Plane-wave PAW DFT in our DFT code, with a cutoff of 510 eV (around which the plane waves fade out), the single k-point (0.25, 0.25), Gaussian smearing of 0.02 eV and a dipole correction. Each gas is one molecule in a box, at the same cutoff. Structures were converged on r²SCAN+rVV10's own forces, to 0.03 eV/Å unless a doubt says otherwise, by our optimiser, in which a learned potential only chooses the next point. Each energy is then a single point with a search for lower electronic states, magnetic ones included. The values in HSE06-D3(BJ), rev-vdW-DF2 and RPBE are such single points on r²SCAN+rVV10's structures, and not those methods' own minima or saddles. RPBE has no dispersion term, so can put a state that dispersion binds, as it does a large adsorbed molecule, far too high.", "search": "Paths were searched with the potential PET-MAD (PET-MAD-S 1.6, learned from r²SCAN without spin), with D3(BJ) added. From 1 choice of reacting atoms it relaxed 112 poses with the bonds half made, tried to climb from 16 of them to saddles, and drove the bonds from 10 other starts, and found 8 paths, repeats included. 3 of the lowest paths were then tried in DFT. The record gives one that runs downhill from the gas if there is one, and otherwise the lowest, preferring those without side reactions. Each saddle has a negative curvature in DFT, and was followed down on both sides. A lower path, or another reaction altogether, may exist.", "zero_point_terms": "They are harmonic, from the vibrations of 14 atoms at and around the reacting bonds, with all the others held. Each is for r²SCAN+rVV10's own states, and needn't suit a method whose value is between others."}, "known_errors": ["This sort of step missed our check against measurements. Against 6 measured barriers to the desorption of H₂ from Si, Ge and diamond, and of HCl and HBr from Ge, with zero-point terms added and the lowest of our mechanisms for each, r²SCAN+rVV10 was off by 0.33 eV on average (15% of their mean size), and too high in 4. On the same structures the error was 0.34 eV (15%) in HSE06-D3(BJ), 0.43 eV (19%) in rev-vdW-DF2, 0.49 eV (21%) in RPBE. Of 8 differences over 0.3 eV between those cases, r²SCAN+rVV10 had the right sign in 8, and was off by 0.63 eV (39%) on average. Most of the references rest on desorption peaks with an assumed prefactor, and are uncertain by about 15%. The largest misses, on diamond, are each for one mechanism. ", "In 94 random steps of this kind, a second search with two to four times the tries found a path more than 0.1 eV lower, or one with no barrier, in 6, where barriers averaged 1.0 eV. Six slower ones hadn't ended, and neither search can find a mechanism that wasn't among its routes.", "On our structures, mostly of non-metals, VASP's single points repeated 133 of r²SCAN+rVV10's barriers to 0.008 eV on average (1% of their mean size), and 159 reaction energies to 0.012 eV (1%). A finer k-mesh moved such values by under 0.01 eV on average (under 1%), and by 0.17 eV at most.", "Energies are electronic ones, extrapolated to no smearing, with no zero-point, thermal or entropy terms and no spin–orbit coupling. They hold for this slab and coverage, and the slab's size wasn't varied for this case."], "doubts": ["Some of these results are doubtful; see the notes after them."], "reacting_bonds": {"site_and_mechanism": "the two groups join and leave", "bonds_to_form": ["C126–H125"], "bonds_to_break": ["In14–C126", "As4–H125"]}, "outcome": "One saddle was found on the path.", "values": [{"quantity": "barrier", "definition": "The energy of the saddle less that of the surface before the step. The path itself starts 0.51 eV above the latter, and no barrier between those two was calculated.", "eV": {"r²SCAN+rVV10": 1.58, "HSE06-D3(BJ)": 1.69, "rev-vdW-DF2": 1.49, "RPBE": 1.57}, "agreement": "The slab's 3 methods with dispersion span 0.20 eV, or 13% of r²SCAN+rVV10's value.", "zero_point_term_to_add_eV": {"r²SCAN+rVV10": -0.08}}, {"quantity": "reverse barrier", "definition": "The energy of the saddle less that of the path's end.", "eV": {"r²SCAN+rVV10": 2.19, "HSE06-D3(BJ)": 2.25, "rev-vdW-DF2": 2.18, "RPBE": 2.24}, "agreement": "The slab's 3 methods with dispersion span 0.07 eV, or 3% of r²SCAN+rVV10's value.", "zero_point_term_to_add_eV": {"r²SCAN+rVV10": -0.17}}, {"quantity": "reaction energy", "definition": "The energy of the products apart less that of the surface before the step. It's negative where the step releases energy. The surface after is the lowest of 2 relaxed forms.", "eV": {"r²SCAN+rVV10": -0.29, "HSE06-D3(BJ)": -0.19, "rev-vdW-DF2": -0.44, "RPBE": -0.87}, "agreement": "The slab's 3 methods with dispersion agree on the sign, and span 0.25 eV, or 86% of r²SCAN+rVV10's value. RPBE, without dispersion, has the same sign as r²SCAN+rVV10.", "zero_point_term_to_add_eV": {"r²SCAN+rVV10": 0.07}}, {"quantity": "reaction energy before anything leaves", "definition": "The energy of the path's end less that of the surface before the step.", "eV": {"r²SCAN+rVV10": -0.61, "HSE06-D3(BJ)": -0.56, "rev-vdW-DF2": -0.69, "RPBE": -0.67}, "agreement": "The slab's 3 methods with dispersion agree on the sign, and span 0.13 eV, or 21% of r²SCAN+rVV10's value. RPBE, without dispersion, has the same sign as r²SCAN+rVV10.", "zero_point_term_to_add_eV": {"r²SCAN+rVV10": 0.09}}, {"quantity": "desorption energy of what leaves", "definition": "The energy of the products apart less that of the path's end. It includes the surface's relaxation afterwards, and no barrier to it was searched for.", "eV": {"r²SCAN+rVV10": 0.32, "HSE06-D3(BJ)": 0.37, "rev-vdW-DF2": 0.24, "RPBE": -0.2}, "agreement": "The slab's 3 methods with dispersion agree on the sign, and span 0.13 eV, or 41% of r²SCAN+rVV10's value. RPBE, without dispersion, has the opposite sign to r²SCAN+rVV10.", "zero_point_term_to_add_eV": {"r²SCAN+rVV10": -0.02}}], "rate_constants": {"about": "log₁₀ of rates in s⁻¹ over one saddle at one site, by harmonic transition-state theory. Each takes its method's energies, and r²SCAN+rVV10's quantum vibrations of the atoms that the zero-point terms cover, with those under 50 cm⁻¹ raised to that. The spread is that of the methods with dispersion. It isn't the whole error, since tunnelling, other paths, anharmonic motion and the other atoms' entropy are left out. None is given where a barrier is too low for the theory, or from a molecule that the method binds by under 3kT. They haven't been checked against measurements, and aren't rates of growth or etching.", "tables": [{"of": "From the surface before the step over the saddle.", "rates": [{"celsius": 400, "log10_per_second": {"r²SCAN+rVV10": 1.5, "HSE06-D3(BJ)": 0.7, "rev-vdW-DF2": 2.2, "RPBE": 1.6}, "spread_in_decades": 1.5}, {"celsius": 550, "log10_per_second": {"r²SCAN+rVV10": 3.6, "HSE06-D3(BJ)": 3.0, "rev-vdW-DF2": 4.2, "RPBE": 3.7}, "spread_in_decades": 1.2}, {"celsius": 700, "log10_per_second": {"r²SCAN+rVV10": 5.1, "HSE06-D3(BJ)": 4.5, "rev-vdW-DF2": 5.5, "RPBE": 5.1}, "spread_in_decades": 1.0}]}, {"of": "Backwards from the path's end over the saddle. The molecule can desorb instead, so this doesn't rank gases by how readily they react.", "rates": [{"celsius": 400, "log10_per_second": {"r²SCAN+rVV10": -3.2, "HSE06-D3(BJ)": -3.7, "rev-vdW-DF2": -3.1, "RPBE": null}, "spread_in_decades": 0.6}, {"celsius": 550, "log10_per_second": {"r²SCAN+rVV10": -0.4, "HSE06-D3(BJ)": -0.8, "rev-vdW-DF2": -0.4, "RPBE": null}, "spread_in_decades": 0.4}, {"celsius": 700, "log10_per_second": {"r²SCAN+rVV10": 1.5, "HSE06-D3(BJ)": 1.2, "rev-vdW-DF2": null, "RPBE": null}}]}]}, "states": {"about": "All of these are r²SCAN+rVV10's, unless a key names another method. An atom's number is its place in the cell, and a bonded neighbour is any atom within about 1.3 times the sum of the covalent radii, which at a saddle can be a mere contact. Energies count from the surface before the step, with any arriving gas far away. An imaginary wavenumber is from DFT's curvature along a direction that the optimiser's model gave, so its size is a lower limit. Bader's charges are left out where their basins were doubtful, and on a slab with covalent bonds between like atoms, where their signs can mislead. Löwdin's are on another scale, and are too positive by the electrons that their orbitals miss, as their mean shows. A slab's gap and edges are those of the whole thin slab at its k-points, surface states and underside included, so they aren't the material's own. Those points omit Γ, so they can overstate even the slab's gap, and serve only to compare states. Where a molecule has no bound empty level, its LUMO is a state of its box. The dipole is the whole cell's, and is positive where its positive end is on top.", "in_order": [{"state": "the surface before the step", "is": "a minimum", "energy_eV": 0.0, "lengths_Å": {"C126–H125": 4.33, "In14–C126": 2.18, "As4–H125": 1.51}, "bonded_neighbours_Å": {"As4": "H125 1.51, As6 2.48, In13 2.71, In14 2.72", "In14": "C126 2.18, As31 2.65, As27 2.71, As4 2.72", "H125": "As4 1.51", "C126": "H132 1.09, H131 1.09, C127 1.52, In14 2.18"}, "loewdin_charges_e": {"As4": 0.04, "In14": 0.45, "H125": 0.04, "C126": -0.52, "mean of all atoms": 0.03}, "gap_eV": {"r²SCAN+rVV10": 1.13, "HSE06-D3(BJ)": 1.5}, "band_edges_from_the_vacuum_eV": {"r²SCAN+rVV10": {"highest_filled": -5.11, "lowest_empty": -3.98}, "HSE06-D3(BJ)": {"highest_filled": -5.31, "lowest_empty": -3.81}}, "dipole_e_Å": -0.39}, {"state": "the path's start", "is": "a minimum", "energy_eV": 0.51, "lengths_Å": {"C126–H125": 4.51, "In14–C126": 2.18, "As4–H125": 1.53}}, {"state": "the saddle", "is": "a saddle", "energy_eV": 1.58, "lengths_Å": {"C126–H125": 1.66, "In14–C126": 2.37, "As4–H125": 1.78}, "angles_deg": {"In14–C126–H125": 55, "As4–H125–C126": 173}, "imaginary_wavenumber_per_cm": 1214, "bonded_neighbours_Å": {"As4": "H125 1.78, As6 2.47, In13 2.73, In14 2.82", "In14": "H125 1.97, C126 2.37, As31 2.59, As27 2.65, As4 2.82", "H125": "As4 1.78, In14 1.97", "C126": "H131 1.09, H132 1.10, C127 1.52, In14 2.37"}, "loewdin_charges_e": {"As4": -0.16, "In14": 0.46, "H125": 0.14, "C126": -0.52, "mean of all atoms": 0.03}, "gap_eV": {"r²SCAN+rVV10": 1.13, "HSE06-D3(BJ)": 1.49}, "dipole_e_Å": -0.55}, {"state": "the path's end", "is": "a minimum", "energy_eV": -0.61, "lengths_Å": {"C126–H125": 1.09, "In14–C126": 3.93, "As4–H125": 3.24}, "bonded_neighbours_Å": {"As4": "As6 2.48, In14 2.59, In13 2.71", "In14": "As4 2.59, As31 2.61, As27 2.66", "H125": "C126 1.09", "C126": "H131 1.09, H132 1.09, H125 1.09, C127 1.52"}, "loewdin_charges_e": {"As4": -0.12, "In14": 0.36, "H125": 0.17, "C126": -0.43, "mean of all atoms": 0.03}, "gap_eV": {"r²SCAN+rVV10": 1.11, "HSE06-D3(BJ)": 1.47}, "dipole_e_Å": -0.56}, {"state": "the surface after the step", "is": "a minimum", "bonded_neighbours_Å": {"As4": "As6 2.48, In14 2.59, In13 2.71", "In14": "As4 2.59, As31 2.61, As27 2.65"}, "loewdin_charges_e": {"As4": -0.12, "In14": 0.36, "mean of all atoms": 0.03}, "gap_eV": {"r²SCAN+rVV10": 1.1, "HSE06-D3(BJ)": 1.47}, "band_edges_from_the_vacuum_eV": {"r²SCAN+rVV10": {"highest_filled": -5.26, "lowest_empty": -4.15}, "HSE06-D3(BJ)": {"highest_filled": -5.45, "lowest_empty": -3.98}}, "dipole_e_Å": -0.65}, {"state": "the leaving gas", "is": "a molecule of C₂H₆", "lengths_Å": {"C126–H125": 1.09}, "bonded_neighbours_Å": {"H125": "C126 1.09", "C126": "H131 1.09, H125 1.09, H132 1.09, C127 1.52"}, "loewdin_charges_e": {"H125": 0.2, "C126": -0.44, "mean of all atoms": 0.04}, "homo_lumo_gap_eV": {"r²SCAN+rVV10": 8.37, "HSE06-D3(BJ)": 8.77}}]}, "structures": {"about": "Positions in Å of the reacting groups and the atoms that hold them, with the vacuum along +z. The slab is periodic in its plane, so two bonded atoms may be printed a cell apart. The minima and saddles are r²SCAN+rVV10's.", "the path's start": "As4 8.71 7.39 15.72; As6 8.66 9.84 16.22; In13 6.31 6.63 14.59; In14 11.14 6.57 14.60; As27 10.89 4.28 13.22; As31 10.98 8.55 12.81; H125 8.74 7.57 14.20; C126 12.82 6.85 15.96; C127 12.85 8.27 16.51; H128 12.96 9.01 15.71; H129 11.93 8.51 17.06; H130 13.69 8.42 17.19; H131 12.73 6.11 16.75; H132 13.73 6.62 15.39", "the saddle": "As4 8.57 7.45 16.24; As6 8.63 9.92 16.28; In13 6.53 6.67 14.60; In14 10.50 6.62 14.36; As27 10.86 4.27 13.20; As31 10.94 8.65 12.80; H125 10.29 6.98 16.28; C126 11.93 6.73 16.25; C127 12.46 8.12 16.54; H128 12.83 8.61 15.63; H129 11.68 8.77 16.97; H130 13.29 8.11 17.25; H131 11.67 6.19 17.17; H132 12.67 6.10 15.75", "the path's end": "As4 8.64 7.35 16.25; As6 8.64 9.83 16.26; In13 6.55 6.69 14.65; In14 10.20 6.62 14.31; As27 10.88 4.30 13.22; As31 10.93 8.61 12.80; H125 11.68 8.47 16.41; C126 12.74 8.72 16.45; C127 12.96 10.22 16.30; H128 12.69 10.58 15.30; H129 12.38 10.79 17.03; H130 14.01 10.49 16.42; H131 13.12 8.36 17.40; H132 13.25 8.18 15.65"}, "notes_on_the_results": {"doubts": ["The path's start lies 0.51 eV above the surface before the step. No path up to it was converged, so a higher saddle may lie there."]}, "run_times": ["relaxations with the learned potential PET-MAD and D3(BJ) (132 atoms): 43 s on 8 vCPUs (Intel Xeon).", "search for the step's paths with the learned potential PET-MAD and D3(BJ) (132 atoms): 1,846 s on 16 vCPUs (Intel Xeon).", "r²SCAN+rVV10 relaxation in our DFT code, with the learned potential PET-MAD choosing the steps, 3 runs (124 to 132 atoms): 115 to 477 s each on 16 vCPUs (AMD EPYC, Intel Xeon).", "r²SCAN+rVV10 single point in our DFT code, with a search for lower electronic states, 7 runs (124 to 132 atoms): 349 to 1,732 s each on 16 vCPUs (AMD EPYC, AMD EPYC 9755, Intel Xeon).", "r²SCAN+rVV10 search for saddles and their ends in our DFT code, with the learned potential PET-MAD choosing the steps (132 atoms): 4,707 s on 16 vCPUs (AMD EPYC).", "r²SCAN+rVV10 relaxation of a molecule in our DFT code, with the learned potential PET-MAD choosing the steps (8 atoms): 23 s on 8 vCPUs (Intel Xeon).", "r²SCAN+rVV10 single point of a molecule in our DFT code, with a search for lower electronic states (8 atoms): 19 s on 8 vCPUs (Intel Xeon).", "rev-vdW-DF2 single point of a molecule in our DFT code, with a search for lower electronic states (8 atoms): 24 s on 8 vCPUs (Intel Xeon).", "RPBE single point of a molecule in our DFT code, with a search for lower electronic states (8 atoms): 14 s on 8 vCPUs (Intel Xeon).", "HSE06-D3(BJ) single point of a molecule in our DFT code, with a search for lower electronic states (8 atoms): 27 s on 8 vCPUs (Intel Xeon).", "rev-vdW-DF2 single point in our DFT code, with a search for lower electronic states (132 atoms): 357 s on 16 vCPUs (Intel Xeon 6975P-C).", "RPBE single point in our DFT code, with a search for lower electronic states (132 atoms): 397 s on 16 vCPUs (Intel Xeon 6975P-C).", "a run of our DFT code that needed more memory (132 atoms): 993 s on 16 vCPUs (Intel Xeon 6975P-C).", "HSE06-D3(BJ) single point in our DFT code, with a search for lower electronic states (132 atoms): 49 s on one H100.", "rev-vdW-DF2 single points on 3 structures in our DFT code, with a search for lower electronic states (132 atoms): 595 s on 16 vCPUs (AMD EPYC).", "RPBE single points on 3 structures in our DFT code, with a search for lower electronic states (132 atoms): 948 s on 16 vCPUs (AMD EPYC 9755).", "HSE06-D3(BJ) single points on 3 structures in our DFT code, with a search for lower electronic states (132 atoms): 128 s on one H100.", "r²SCAN+rVV10 force constants by finite differences in our DFT code, 4 runs (124 to 132 atoms): 2,074 to 5,205 s each on 16 vCPUs (AMD EPYC, AMD EPYC 9755, Intel Xeon 6975P-C).", "r²SCAN+rVV10 force constants by finite differences in our DFT code (8 atoms): 177 s on 8 vCPUs (Intel Xeon)."]}